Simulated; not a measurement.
{"formula": "Cd2TeSe", "space_group": "P-4m2", "property": "core-level shift in X-ray photoemission", "of": {"line": "Te 3d", "reference": "NiTe₂, in space group 164"}, "method": {"name": "r²SCAN without spin–orbit coupling, with a core electron taken out of one atom in a supercell of 32 atoms, and the valence electrons relaxed (ΔSCF). Our own script subtracts the reference crystal's result", "program": "VASP 6.6.1, with our DFT code and pydefect 0.10.1 for a charged supercell's images", "known_error": "In our tests on 31 lines of mostly covalent crystals with a gap and no oxygen or halogen, it missed the measured shifts by 0.3 eV on average, usually too high, and by about 0.9 in diamond, AlN and ZnS, while in ionic oxides most shifts were about 1 eV too high."}, "notes": ["The hole leaves the supercell charged. The screening part includes a correction of +0.29 eV for its periodic images, with the electrons' permittivity of 7.1 that our DFT code gives in r²SCAN.", "Counted from the valence band's top, as the known error's measurements of such crystals are too, a shift tells as much of that top as of the atom's charge. Counted from the Fermi level, as most spectra are, the line would lie higher by up to that top's real distance from the conduction band. The top is r²SCAN's, whose error differs between kinds of state, so a small shift between two crystals with unlike tops may be the functional's.", "If the valence band's top is mainly of the p states of Te, spin–orbit coupling would raise it, and the shift with it, by tenths of an eV.", "A positive shift is a higher binding energy than the reference's. The initial-state part is from the level's depth in the ground state, and the screening part is positive where the hole is screened less well than in the reference. Satellites, vibrations and surfaces are left out.", "The level's depth is from the crystal's own cell, and the screening part from two runs of the supercell with the same settings, with the hole and without. There the hole's atom is a species of its own, and the others may have softer PAW files.", "The reference was calculated at its measured structure.", "The remaining notes are on the crystal's structure and ground state.", "Without spin–orbit coupling, a narrow gap in r²SCAN+rVV10 of a compound of Sb, Te, Hg or Tl can be too wide as well as too narrow.", "With spin–orbit coupling a gap in r²SCAN+rVV10 is usually too narrow, so it needn't be nearer the real one than the gap without."], "values": {"binding_energy_from_the_valence_band_top_eV": 571.89, "binding_energy_shift_eV": -0.73, "initial_state_part_eV": -1.71, "screening_part_eV": 0.97, "counted_from": "the valence band's top", "reference_counted_from": "the Fermi level"}, "structure": {"cell": {"a": 4.47, "c": 6.284}, "sites": [["Cd", "2g", 0, 0.5, 0.2679], ["Te", "1a", 0, 0, 0], ["Se", "1c", 0.5, 0.5, 0.5]], "relaxed_in": "r²SCAN+rVV10", "starting_structure": "a calculated one from the Materials Project"}, "ground_state": {"method": "r²SCAN+rVV10", "program": "our DFT code", "energy_above_hull_meV_per_atom": 15, "magnetic_order": "none"}, "run_times": {"this_property": ["Our DFT code, r²SCAN DFPT permittivity and Born charges with their ground state (4 atoms, 256 k-points, 864-point k-mesh for the density and further k-points of its own for the field's response): 53 s on 4 vCPUs (AMD EPYC).", "pydefect, image-charge correction: 2 s on 4 vCPUs (AMD EPYC).", "Its runs, timed or not, include those on its reference."]}}